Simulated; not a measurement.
{"formula": "K2PtCl6", "space_group": "Fm-3m", "property": "point defect", "of": {"defect": "interstitial K"}, "method": {"name": "DD-RSH-CAM supercell at one k-point, with the atoms held where r²SCAN+rVV10 left them after a search in PBEsol, and corrected for its size", "program": "VASP 6.6.1, with our DFT code for the band gap and the permittivities, and pydefect 0.10.1 for the correction"}, "notes": ["Charges from +1 to −1 were calculated, in a supercell of 54 atoms whose images lie 11.8 Å apart. There, at one mean-value k-point, away from Γ, VASP relaxed seven defect structures with PBEsol, and then, with r²SCAN+rVV10, the best at each charge that the defect held. A relaxation stops, often at its first step in the second functional, once it is predicted to gain under 4 meV more in the first or 8 meV in the second, and that gain is counted. One that runs out of steps may have up to 50 meV left. The size correction (after Kumagai and Oba) uses a static permittivity of 6.7.", "Only its likeliest places were calculated, so a lower one may have been missed. Only the nearest neighbours are listed, so longer bonds may be left out.", "The remaining notes are on the crystal's structure and ground state.", "In our tests on compounds of Rh, Ir, Pd, Pt or Au with oxygen or a halogen, the gap in r²SCAN+rVV10 was typically 30 to 50% narrower than HSE06's, which may itself be too wide.", "With spin–orbit coupling a gap in r²SCAN+rVV10 is usually too narrow, so it needn't be nearer the real one than the gap without."], "structure": {"cell": {"a": 9.661}, "sites": [["K", "8c", 0.25, 0.25, 0.25], ["Pt", "4a", 0, 0, 0], ["Cl", "24e", 0.2407, 0, 0]], "relaxed_in": "r²SCAN+rVV10", "starting_structure": "a measured one from the Crystallography Open Database"}, "values": {"host_band_gap_eV": 4.72, "stable_charges": [1, 0], "further_charges_may_be_stable": true, "transition_levels": [{"charges": "+1/0", "above_valence_band_eV": 3.72, "below_conduction_band_eV": 1.0}]}, "ground_state": {"method": "r²SCAN+rVV10", "program": "our DFT code", "energy_above_hull_meV_per_atom": 0, "magnetic_order": "none"}, "notes_on_the_results": {"notes": ["VASP then ran DD-RSH-CAM on two of the defect's structures and on the perfect cell, with the atoms held. Those are the states that were stable in r²SCAN or might become so, and the hybrid hasn't tested any other charge. The valence-band top is the perfect cell's highest level, moved by r²SCAN's step from its k-point to the true top, and the gap of 4.7 eV is DD-RSH-CAM's by our DFT code. These values leave out spin–orbit coupling, which narrows the ground state's gap by 0.13 eV. DD-RSH-CAM's share of exact exchange falls from 100% at short range to 30% at long range, which is the inverse of the crystal's electronic permittivity, and is half way between at 0.4 Å. Where a band edge is made of d levels whose shell isn't full, DD-RSH-CAM's gap can be far too wide: by 1 to 3 eV in the monoxides from MnO to NiO (Liu et al., 2020, J. Phys.: Condens. Matter 32, 015502). In our tests it is 0.7 eV too wide in TiO₂, whose shell is empty, and in LiCoO₂, whose cobalt has no moment, it is 6.5 eV where HSE06 gives 4.2.", "As the Fermi level rises through the gap, the defect's charge goes from +1 to 0. (+1/0) lies 3.72 eV above the valence-band top and 1.00 eV below the conduction-band bottom. No negative state was found to be stable in the gap (but no starting structure put a second electron into the first one's distortion).", "Counting from the valence-band top, the study from r²SCAN+rVV10's energies, in HSE06's gap of 3.1 eV, has (+1/0) at 2.21 eV. That puts (+1/0) 0.86 eV below HSE06's conduction-band bottom. That study's energy at a charge of 0 isn't plain r²SCAN's, whose self-interaction tends to spread a carrier. The trapped electron's energy is taken from its orbital, as calculated in the same structure without that carrier.", "At a charge of +1, it has 7 Cl at 2.86 to 3.20 Å and 1 K at 2.88 Å, and one K atom has moved 1.2 Å away from it. At a charge of 0, with one unpaired electron and 64% of the atoms' spin on one Pt, it has 7 Cl at 2.83 to 3.35 Å and 1 K at 2.84 Å, and one K atom has moved 1.3 Å away from it.", "With self-interaction taken out, the study in r²SCAN traps an electron 0.86 eV from the conduction-band bottom, at a charge of 0. Methods can differ by half an eV or more on such a carrier, even on one structure.", "The remaining notes are on the crystal's structure and ground state.", "An estimate puts this formula's other structure higher. It rests on a stored DFT result in our DFT code's r²SCAN, shifted by a fit to the scale of our DFT code's r²SCAN+rVV10. Only the shift depends on a structure that a learned potential relaxed."], "on_the_method": {"known_error": "This sort of defect wasn't checked systematically, but donors' levels deeper than 0.1 eV were 0.4 eV from measured ones on average, and anion vacancies' 0.2 eV."}}, "run_times": {"this_property": ["Our DFT code, r²SCAN DFPT permittivity and Born charges with their ground state (9 atoms, 4×4×4 k-mesh, further k-points of its own for the field's response): 17 s on 4 vCPUs (AMD EPYC).", "Our DFT code, RPA@r²SCAN dielectric matrix at one q-point with its ground state (9 atoms, 4 k-points, 941 empty bands, 150 eV screening cutoff): 30 s on 16 vCPUs (Intel Xeon).", "Our DFT code, DD-RSH-CAM single point (9 atoms, 4×4×4 k-mesh): 22 s on 16 vCPUs (Intel Xeon).", "Our DFT code, r²SCAN single point, 2 runs (9 atoms): 4 s (4×4×4 k-mesh) and 6 s (6×6×6 k-mesh) on 4 vCPUs (AMD EPYC).", "Our DFT code, r²SCAN single point with band energies, 2 runs (9 atoms, 4×4×4 k-mesh): 5 s (bands at 20 k-points) and 6 s (bands at 3 k-points) on 4 vCPUs (AMD EPYC).", "Our DFT code, HSE06 single point (9 atoms, 4×4×4 k-mesh): 14 s on 16 vCPUs (Intel Xeon).", "Our DFT code, r²SCAN single point with band energies (9 atoms, 5×5×5 k-mesh, bands at 4 k-points): 5 s on 4 vCPUs (Intel Xeon).", "Our DFT code, r²SCAN DFPT Γ-point phonons, permittivity and Born charges with their ground state (9 atoms, 4×4×4 k-mesh, further k-points of its own for the field's response): 19 s on 16 vCPUs (Intel Xeon).", "pydefect, finite-size charge corrections, 10 runs: 2 to 3 s each on 4 vCPUs, summing to 24 s.", "Its runs, timed or not, include those on the perfect crystal, and the semilocal search for the defect's structures."]}}